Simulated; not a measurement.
{"formula": "CaAu8Ga4", "space_group": "I4/mmm", "property": "orbital make-up of the electronic states", "method": {"name": "r²SCAN, with Löwdin's projections of the states", "program": "our DFT code", "known_error": "In our tests on 61 crystals, our DFT code and VASP agreed within 0.05 eV on a centre and 1 point on a share nine times in ten, but another choice of orbitals often changes a share by 10 to 60% of itself, and typically moves a centre by 0.1 eV, or by 0.3 for an early metal's d and 0.7 for a metal's p."}, "notes": ["Our DFT code projects the states on free atoms' orbitals, made orthogonal by Löwdin's method, and our own script averages over energy, so counts and shares are approximate.", "A shell's centre is the mean energy of the middle 80% of its filled states, over all its element's atoms, and its marks are the means around their 10% and 90% points. Its count includes its share of the bonds, so a formally empty shell has one too.", "Energies are from the Fermi level, and states are counted down to −12 eV, or −17 for Ga 4s and Ga 4p. A shell may have gaps between its marks, so its centre is a mean and needn't be a level. Weight in a distant band can pull a mark far out, and the centre too.", "Densities of states are of both spins, and are converged to about 5%, except beside narrow peaks and in dips. Those at the Fermi level are averaged over about 0.1 eV, so beside a steep edge they take in its tail.", "The rest of the states lies in shells that aren't named, such as most elements' outer s, or in no orbital, as between the atoms. Most metals' empty p shells aren't projected on, so their neighbours' counts and shares take in part of that weight.", "The empty d shell of Ca is projected on for the shares, and not for the counts.", "The d shell of Ca is wide enough to take in part of the neighbours' states, so its weight at the Fermi level can be too high.", "These states are calculated without spin–orbit coupling, which would split Au 5d."], "values": {"filled_shells": {"Au 5d": {"electrons_per_atom": 9.7, "centre_eV": -4.89, "lower_mark_eV": -6.4, "upper_mark_eV": -3.2}, "Ga 4s": {"electrons_per_atom": 1.2, "centre_eV": -7.38, "lower_mark_eV": -10.4, "upper_mark_eV": -1.4}, "Ga 4p": {"electrons_per_atom": 2.6, "centre_eV": -4.38, "lower_mark_eV": -8.3, "upper_mark_eV": -0.7}}, "states_at_the_fermi_level_per_eV_per_atom": 0.32, "mean_states_per_eV_per_atom_in_ranges_from_the_fermi_level": {"−1.5 to 0 eV": 0.31, "−0.3 to 0 eV": 0.33, "0 to 0.3 eV": 0.31, "0 to 1.5 eV": 0.29}, "shares_at_the_fermi_level_percent": {"Ga 4p": 32, "Au 5d": 19, "Ga 4s": 11, "Ca 3d": 8, "the rest": 31}, "states_at_the_fermi_level_per_eV_per_atom_of_its_element": {"Ca 3d": 0.32, "Au 5d": 0.097, "Ga 4s": 0.11, "Ga 4p": 0.33}}, "structure": {"cell": {"a": 9.143, "c": 5.597}, "sites": [["Ca", "2a", 0, 0, 0], ["Au", "8i", 0.3266, 0, 0], ["Au", "8j", 0.279, 0.5, 0], ["Ga", "8f", 0.25, 0.25, 0.25]], "relaxed_in": "r²SCAN", "starting_structure": "a calculated one from the Alexandria database"}, "ground_state": {"method": "r²SCAN", "program": "our DFT code", "energy_above_hull_meV_per_atom": 63, "magnetic_order": "none"}, "notes_on_the_results": {"notes": ["Within 1.5 eV of the Fermi level the density of states, per eV and atom and averaged over about 0.1 eV, is highest (0.35) at −0.25 eV. Within 1.5 eV of the Fermi level it is lowest (0.23) at +0.65 eV."]}, "run_times": {"this_property": ["Our DFT code, r²SCAN single point with density of states, 2 runs (13 atoms, 8×8×8 k-mesh, 14×14×14 k-mesh for the density of states): 73 to 77 s each on 16 vCPUs (Intel Xeon).", "Of these, the runs added for the analysis of the shells (methods run: r²SCAN) used 19 vCPU-minutes.", "Of these, the runs added for the analysis of the Fermi level (methods run: r²SCAN) used 21 vCPU-minutes.", "A calculation may also rest on runs that weren't added for it."]}}